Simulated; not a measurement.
{"formula": "MgNb4Rh5", "space_group": "P4/mmm", "property": "plasma frequency and Fermi velocity", "method": {"name": "r²SCAN", "program": "The DFT code and BoltzTraP2 26.3.1", "known_error": "In our tests on 28 metals, its plasma frequencies missed the measured ones by 13% in the median and were mostly too high, most of all in the magnets Fe and FeSn, at 1.7 and 2.6 times the measured."}, "notes": ["BoltzTraP2 interpolated the bands from 867 irreducible k-points. The sums over the Fermi surface are at 300 K, without spin–orbit coupling. The plasma frequency is Drude's, unscreened. All electrons are taken to have one mean free path λ, which isn't calculated. Correlations that make electrons heavier are left out."], "values": {"plasma_frequency_eV": 6.08, "rms_fermi_velocity_1e5_m_per_s": 5.29, "resistivity_times_mean_free_path_1e-16_ohm_m2": 7.42, "lowest_plasma_frequency_eV": 5.3, "highest_plasma_frequency_eV": 6.43, "resistivity_times_mean_free_path_along_best_axis_1e-16_ohm_m2": 6.6, "resistivity_times_mean_free_path_along_worst_axis_1e-16_ohm_m2": 9.91}, "structure": {"cell": {"a": 2.892, "c": 18.527}, "sites": [["Mg", "1a", 0, 0, 0], ["Nb", "2g", 0, 0, 0.1922], ["Nb", "2g", 0, 0, 0.3976], ["Rh", "1d", 0.5, 0.5, 0.5], ["Rh", "2h", 0.5, 0.5, 0.0958], ["Rh", "2h", 0.5, 0.5, 0.2951]], "relaxed_in": "r²SCAN", "starting_structure": "a calculated one from the Alexandria database"}, "ground_state": {"method": "r²SCAN", "program": "dft", "energy_above_hull_meV_per_atom": 34, "magnetic_order": "none"}, "notes_on_the_results": {"notes": ["The plasma frequency is 6.43 eV in the ab plane and 5.30 along c, with a root mean square of 6.08. On their own k-mesh, these sums have 0.78 states per eV and atom at the Fermi level.", "The resistivity times λ is 6.60 × 10⁻¹⁶ Ω m² in the ab plane and 9.91 along c, with a harmonic mean of 7.42."]}, "run_times": {"this_property": ["r²SCAN single point with band energies (10 atoms, 392 k-points, bands at 70 k-points): 20 s on 4 vCPUs (AMD EPYC).", "r²SCAN single point with band energies, 6 runs (10 atoms, 392 k-points): from 10 s (bands at 161 k-points) to 27 s (bands at 867 k-points) on 16 vCPUs (AMD EPYC), summing to 1.8 min.", "BoltzTraP2, band interpolation and Boltzmann transport, 4 runs (10 atoms, 15 bands): from 6 s (70 irreducible k-points) to 12 s (867 irreducible k-points) on 4 vCPUs (AMD EPYC), summing to 38 s.", "Together these used 32 vCPU-minutes."]}}